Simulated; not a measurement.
{"formula": "K4CuV5O15Cl", "space_group": "P4", "property": "surface energy and band edges", "of": {"face": "(0 0 1)", "terminations": ["half a plane of K, with 6 O at 1.90 Å beneath it as cut", "half a plane of K, with Cl at 0.71 Å beneath it as cut"]}, "method": {"name": "r²SCAN on a slab", "program": "dft"}, "notes": ["The cut leaves half of one plane on each side, and a face that ends in a whole plane can have very different values.", "The cut breaks 20.5 K–O (2.82 to 3.35 Å) and 2.6 K–Cl (3.18 Å) bonds per nm², besides 1.3 Cu–Cl (2.93 Å) contacts, for the two new faces together.", "The slab's two sides differ, so its energy and stress are their means, and any pair of numbers is in the order of the terminations.", "The slab is bare and stoichiometric. A learned potential (PET-OMat) chose its cut.", "The remaining notes are on the crystal's structure and ground state.", "r²SCAN can choose the wrong magnetic order, or give one to a crystal that really has none."], "caution": "Some of these results are doubtful; see the notes after them.", "values": {"mean_surface_energy_J_per_m2": null, "ionisation_energy_eV": null, "electron_affinity_eV": null}, "structure": {"cell": {"a": 8.841, "c": 5.466}, "sites": [["K", "4d", 0.1533, 0.3149, 0], ["Cu", "1a", 0, 0, 0.4069], ["V", "1b", 0.5, 0.5, 0.4377], ["V", "4d", 0.138, 0.6303, 0.4703], ["O", "1b", 0.5, 0.5, 0.7268], ["O", "2c", 0, 0.5, 0.3507], ["O", "4d", 0.0929, 0.8028, 0.3686], ["O", "4d", 0.1396, 0.622, 0.7687], ["O", "4d", 0.3143, 0.5836, 0.3455], ["Cl", "1a", 0, 0, 0.8707]], "relaxed_in": "r²SCAN", "starting_structure": "a measured one from the Crystallography Open Database", "slab": {"atoms": 78, "thickness_A": 16.4, "surface_cell": {"a": 8.84, "b": 8.84, "gamma": 90.0}}}, "ground_state": {"method": "r²SCAN", "program": "dft", "energy_above_hull_meV_per_atom": 0, "magnetic_order": "ferromagnetic", "kind_of_order_is_decided_in_this_method": false}, "notes_on_the_results": {"notes": ["Those differ slightly, which adds to the error of any difference between the runs, and can by itself fail a check.", "As cut, the slab seems to have an electric field inside, from a polar cut or from charge that passes between its sides, and it wasn't relaxed. Another termination of this face needn't have one. Such a field tilts a slab's levels, and makes its energy depend on its thickness. So its figures are unreliable, and none is given as a value.", "The remaining notes are on the crystal's structure and ground state.", "The magnetic order is undecided, since the lowest states are too close to rank with confidence.", "The gap depends on the order: in r²SCAN and on the same k-points, another state, with opposed spins and no net moment, has a gap that is 0.20 eV wider.", "Without a U, the gap in r²SCAN of a compound with moments on an open d shell can be several times too narrow."], "on_the_method": {"known_error": "None applies, since it gives no value."}}, "run_times": {"this_property": ["The learned potential PET-OMat, first guess at the structure, which DFT may not use (26 atoms): 10 s on 4 vCPUs (Intel Xeon).", "The learned potential PET-OMat, screening and relaxations of candidate slabs, 5 runs: from 72 s (at most 96 atoms, 1 face) to 6.3 min (at most 96 atoms, 7 faces) on 16 vCPUs, summing to 16 min.", "r²SCAN single point, 17 runs (spin-polarised): from 16 s (26 atoms, 96 k-points) to 22 min (156 atoms, 8 k-points, cell with vacuum) on 16 vCPUs, summing to 2.0 h.", "r²SCAN single point (156 atoms, 28 k-points, spin-polarised, cell with vacuum): 27 min on 32 vCPUs (AMD EPYC).", "r²SCAN relaxation in a fixed cell, 4 runs (spin-polarised, cell with vacuum): from 3.2 min (52 atoms, 10 k-points, 9 steps) to 30 min (78 atoms, 35 k-points, 9 steps) on 16 vCPUs (Intel Xeon), summing to 45 min.", "r²SCAN single point, 2 runs (78 atoms, spin-polarised, cell with vacuum): 64 min (16 k-points) and 70 min (49 k-points) on 32 vCPUs (Intel Xeon).", "r²SCAN single point (78 atoms, 49 k-points, spin-polarised, cell with vacuum): 27 min on 16 vCPUs (AMD EPYC).", "r²SCAN single point, with its SCF unconverged (78 atoms, 16 k-points, spin-polarised, cell with vacuum): 28 min on 16 vCPUs (Intel Xeon).", "r²SCAN single point with band energies (26 atoms, 54 k-points, bands at 1 k-point, spin-polarised): 24 s on 16 vCPUs (Intel Xeon).", "r²SCAN single point with band energies (26 atoms, 16 k-points, bands at 1 k-point, spin-polarised): 29 s on 4 vCPUs (Intel Xeon).", "HSE06 single point (26 atoms, 16 k-points, spin-polarised): 48 s on 16 vCPUs (AMD EPYC).", "Together these used 149 vCPU-hours.", "These runs were for 5 cuts of its faces together."]}}